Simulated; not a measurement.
{"formula": "RbMgCl3", "space_group": "P6_3/mmc", "property": "effective masses", "method": {"name": "r²SCAN+rVV10 without spin–orbit coupling or phonons, as the bare bands' conductivity masses, averaged over each edge's carriers at 300 K", "program": "The DFT code and BoltzTraP2 26.3.1", "known_error": "In our tests against HSE06 with spin–orbit coupling, r²SCAN's mean masses were 8% off for the electrons of 12 semiconductors and 13% off for the holes of nine, which were mostly too light."}, "notes": ["A carrier's mass is the harmonic mean over directions.", "The distance to the next band is the least at one k-point, among the states within 0.1 eV of the edge.", "The remaining notes are on the crystal's structure and ground state.", "The gap of a halide in r²SCAN+rVV10 is typically 25 to 35% too narrow, by our tests."], "structure": {"cell": {"a": 7.036, "c": 11.773}, "sites": [["Rb", "2a", 0, 0, 0], ["Rb", "2c", "1/3", "2/3", 0.25], ["Mg", "4f", "1/3", "2/3", 0.6184], ["Cl", "6g", 0.5, 0, 0], ["Cl", "6h", 0.8274, 0.6548, 0.25]], "relaxed_in": "r²SCAN+rVV10", "starting_structure": "a calculated one from the Materials Project"}, "values": {"electron_mass_mₑ": 0.38, "electron_masses_by_direction_mₑ": {"in the ab plane": 0.38, "along c": 0.4}, "electron_density_of_states_mass_mₑ": 0.38, "effective_density_of_conduction_states_at_300_K_per_cm3": 5.8e+18, "conduction_bottom_at": "Γ", "distance_to_the_next_conduction_band_eV": 0.26, "hole_mass_mₑ": 1.9, "hole_masses_by_direction_mₑ": {"in the ab plane": 1.6, "along c": 2.9}, "hole_density_of_states_mass_mₑ": 1.7, "effective_density_of_valence_states_at_300_K_per_cm3": 5.7e+19, "valence_top_at": "Γ", "distance_to_the_next_valence_band_eV": 0.02}, "ground_state": {"method": "r²SCAN+rVV10", "program": "dft", "energy_above_hull_meV_per_atom": 0, "magnetic_order": "none"}, "run_times": {"this_property": ["r²SCAN+rVV10 single point with band energies, 5 runs (20 atoms, 32 k-points): from 9 s (bands at 21 k-points) to 32 s (bands at 320 k-points) on 16 vCPUs, summing to 92 s.", "BoltzTraP2, band interpolation and Boltzmann transport (20 atoms, 13 bands, 116 irreducible k-points): 5 s on 4 vCPUs (Intel Xeon).", "Together these used 25 vCPU-minutes."]}}